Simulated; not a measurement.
{"formula": "Sr3Co2IrO9", "space_group": "C2", "property": "Mössbauer parameters", "of": {"nucleus": "193Ir"}, "method": {"name": "r²SCAN", "program": "our DFT code", "known_error": "In our tests its isomer shifts missed 7 measured ones by 0.12 mm/s on average, of a range of 2.5, but none was in an alloy."}, "notes": ["The parameters are for atoms at rest. They are calculated with harder PAW data than usual. Velocities are for the γ ray of 73 keV. They are calculated without the U, on the structure and in the magnetic order that r²SCAN+U gave. The splitting has the sign of eQVzz, for the ground level's tabulated quadrupole moment Q of +751 mb (Stone, IAEA, INDC(NDS)-0833, 2021).", "The hyperfine field rests on the calculated magnetic order, leaves out its orbital and dipolar parts, which can be as large, and isn't given as a value. It has hardly been tested at this nucleus, and may be several times off.", "The isomer shift is against Ir metal, from the density at the nucleus by a straight line that is fitted to the measured shifts of 7 sites. So few sites make the known error itself unsure, and five of them are complex ions, which we calculated in salts of our own choice. We have compared this nucleus's splitting with measurement in only one oxide, where they agreed.", "Spin–orbit coupling is left out, which can move the gradients at and beside Ir. In our tests it moved some heavy elements' by next to nothing, and Bi's in Bi₂Se₃ by over half.", "The gradients are those of the magnetic state, whose order, uneven filling of the orbitals or slight distortion can give a site a gradient or an asymmetry that the structure's symmetry forbids.", "In our repeats, our DFT code's and VASP's largest splittings of this nucleus differed by over a quarter in 8 of 34 crystals.", "The gradient at Ir depends on how its open d shell is filled, which spin–orbit coupling, left out here, can change. In our tests on four salts of Fe with nearly degenerate d orbitals, the splittings were mostly 1.6 to 3 times too large.", "The remaining notes are on the crystal's structure and ground state.", "The magnetic orders were compared without spin–orbit coupling, which is strong on Ir, and can change which is lowest.", "r²SCAN+U can choose the wrong magnetic order, or give one to a crystal that really has none.", "With a U, an order of the d orbitals can distort a crystal far more than it really does."], "caution": "The crystal's structure or ground state is in some doubt; see the notes after the results.", "structure": {"cell": {"a": 9.669, "b": 5.518, "c": 6.781, "beta": 90.81}, "sites": [["Sr", "2a", 0, 0, 0], ["Sr", "4c", 0.1659, 0.4996, 0.3285], ["Co", "4c", 0.1666, 0.5018, 0.8509], ["Ir", "2b", 0, 0.0023, 0.5], ["O", "2a", 0, 0.4862, 0], ["O", "4c", 0.0831, 0.7583, 0.6638], ["O", "4c", 0.0864, 0.2526, 0.6593], ["O", "4c", 0.1597, 0.9996, 0.3349], ["O", "4c", 0.2464, 0.232, 0.0024]], "relaxed_in": "r²SCAN+U (U = 2.3 eV on Co)", "starting_structure": "a calculated one from the Alexandria database"}, "values": {"sites": {"Ir": {"isomer_shift_mm_per_s": 0.73, "contact_hyperfine_field_T": null}}}, "ground_state": {"method": "r²SCAN+U", "program": "our DFT code", "energy_above_hull_meV_per_atom": 20, "magnetic_order": "antiferromagnetic", "kind_of_order_is_decided_in_this_method": false}, "notes_on_the_results": {"notes": ["At Ir the calculation gives a contact hyperfine field of size 53.9 T.", "By Löwdin's projections, Ir's d orbitals hold 6.59 electrons, and dxy + dx²−y² − (dxz + dyz)/2 − dz² is −0.01, with z along the axis of Vzz. These counts move charge from anions to cations, so they compare only between sites with like neighbours, and to about 0.03 electron. A positive imbalance makes Vzz more positive, but uneven p orbitals, which aren't counted, often outweigh it.", "The remaining notes are on the crystal's structure and ground state.", "The crystal's relaxation began in space group P-3m1 with 15 atoms in the primitive cell, and didn't keep that symmetry.", "The electrons with a U may settle in several states, and this is the lowest that a search found in this cell.", "The crystal has moments on Ir, which has no U, and in our tests on such compounds the gap in r²SCAN+U was typically a third of HSE06's."]}, "run_times": {"this_property": ["Our DFT code, r²SCAN single point, 3 runs (30 atoms, spin-polarised): from 57 s (30 k-points) to 2.5 min (120 k-points) on 16 vCPUs (AMD EPYC), summing to 6.0 min.", "Our DFT code, r²SCAN single point with electric field gradients (30 atoms, 120 k-points, spin-polarised, 800 eV cutoff): 3.4 min on 16 vCPUs (AMD EPYC).", "Together these used 2.5 vCPU-hours."]}}